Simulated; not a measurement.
{"formula": "BaMgPt2In", "space_group": "I-4m2", "property": "optical response and colour of a metal", "method": {"name": "r²SCAN", "program": "dft", "known_error": "In our tests on 21 metals, its reflectance near 633 nm missed the measured one by 4 percentage points in the median, but by 19 to 28 in copper, TiN and AuAl₂, and in an earlier test by 38 in VN."}, "notes": ["The spectrum is that of independent particles, without local fields or spin–orbit coupling. The free electrons' damping isn't calculated, but taken as 0.1 eV. The transitions between bands are smeared by 0.1 eV, and their lifetimes, which would smooth peaks and dips, are left out.", "A reflectance is a flat surface's at normal incidence, and the colour is that of its mirror reflection in daylight. They and ε are means over polarisations. The film is free-standing and has that mean ε, and the sunlight is AM1.5G. The sphere is far smaller than the wavelength, and a value for a range is a mean over photon energy. The dip is the lowest clear local minimum from 390 to 750 nm, and its place is only rough.", "The lowest plasmon is taken as the first energy at which ε₁ rises through zero with an ε₂ under 2, or under 5 if that zero is sharp. The strongest peak of energy loss can lie far higher. Over 8 eV ε₁ often grazes zero, so the plasmon can be many eV wide, and another zero could have counted. Its energy hasn't been tested against measurement."], "structure": {"cell": {"a": 4.429, "c": 11.947}, "sites": [["Ba", "2a", 0, 0, 0], ["Mg", "2c", 0, 0.5, 0.25], ["Pt", "4e", 0, 0, 0.3861], ["In", "2d", 0, 0.5, 0.75]], "relaxed_in": "r²SCAN", "starting_structure": "a calculated one from the Open Quantum Materials Database"}, "values": {"unscreened_plasma_energy_of_free_electrons_eV": 4.7, "least_unscreened_plasma_energy_over_polarisations_eV": 4.62, "polarisation_of_plasmon_and_onset": "none, as they are those of the mean ε", "lowest_plasmon_eV": 10.99, "interband_onset_eV": null, "reflectance_percent": {"450 nm": 44, "550 nm": 44, "633 nm": 56, "650 nm": 55}, "permittivity_at_633_nm": {"ε1": -4.7, "ε2": 11}, "dip_in_reflectance": {"wavelength_nm": 520, "reflectance_percent": 40}, "interband_ε2": {"0.5 eV": 41, "0.75 eV": 43, "1 eV": 28, "1.25 eV": 26, "1.5 eV": 16, "2 eV": 10, "3 eV": 10, "5 eV": 4.3}, "plasmonic_quality_−ε1/ε2_at_633_nm": 0.44, "colour_CIELAB": {"L*": 74, "a*": 9, "b*": 4, "C*": 10}, "sunlight_absorbed_by_an_opaque_piece_percent": 40, "daylight_through_a_10_nm_film_percent": 43, "width_of_hyperbolic_range_eV": 0.0, "absorption_of_a_small_sphere_in_water_um2_per_um3": {"400 to 700 nm": 23, "700 to 1350 nm": 7.2}, "mean_interband_ε2_from_800_to_2500_nm": 30}, "ground_state": {"method": "r²SCAN", "program": "dft", "energy_above_hull_meV_per_atom": 27, "magnetic_order": "none"}, "notes_on_the_results": {"notes": ["The free electrons' plasma energy is 4.70 eV (4.7 across c and 4.6 along c). The mean ε₁ first rises through zero at 2.36 eV, but with an ε₂ of 8.8 that is too damped to count as a plasmon. The lowest zero that is sharp, or has little loss, is the plasmon at 10.99 eV. By axis, the lowest plasmons are: none under 8 eV (a zero at 2.25 eV is too damped) across c and 6.10 eV (a zero at 0.64 eV is too damped) along c.", "Up to 8 eV, the mean ε₂ of the transitions between bands has a local peak of 11 at 3.2 eV. It is already over 1 at 0.3 eV, the lowest energy that is looked at, so no onset is given. A clear window, in which it stays under 1 just above the plasmon, is looked for only where the plasmon lies under 5 eV.", "At 633 nm, by axis, ε is −0.86 + 12i across c and −12 + 8.3i along c. Depending on the polarisation, it reflects 47% across c and 75% along c, a contrast of 29 points by the unrounded values.", "Between 0.5 and 5 eV, a small sphere of it in water absorbs with its most prominent peak at 2.24 eV, where its cross-section for each volume is 26 μm² per μm³ and ε is −4.4 + 7.4i for the polarisation that absorbs most. By 5 eV that cross-section has risen further, to 99. The sphere's plasmon needs ε₁ near −3.5 and a small ε₂.", "From 2.25 eV to 3.43 eV, ε₁ is negative for one polarisation and positive for another, and that is the widest of several such stretches. But to count as hyperbolic it has to be larger in size than ε₂ in both, and no such range is 0.05 eV wide. Within that stretch it comes nearest at 2.45 eV, where ε is 2.1 + 9.4i across c and −2.1 + 9.6i along c."]}, "run_times": {"this_property": ["r²SCAN single point with independent-particle optics (5 atoms, 512 k-points, 86 bands, k·p interpolation between the k-points): 66 s on 4 vCPUs (AMD EPYC)."]}}